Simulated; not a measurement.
{"formula": "CuMgFeF6", "space_group": "P4_2nm", "property": "band gap", "method": {"name": "HSE06, without phonons or spin–orbit coupling", "program": "dft", "known_error": "In our tests on 44 magnetic insulators of 3d metals, HSE06 missed the measured gap, mostly an edge of absorption, by 0.7 eV on average, and was usually too wide."}, "notes": ["Whether the gap is direct is judged in the zone of the magnetic cell, which is twice as large as the crystal's primitive cell and folds its bands.", "HSE06 can hold up moments and open a false gap in a compound that is really a metal, as many with one d electron or a mixed valence are.", "The remaining notes are on the crystal's structure and ground state.", "r²SCAN+U can choose the wrong magnetic order, or give one to a crystal that really has none."], "structure": {"cell": {"a": 4.622, "c": 9.605}, "sites": [["Cu", "2a", 0, 0, 0], ["Mg", "2a", 0, 0, 0.3345], ["Fe", "2a", 0, 0, 0.6681], ["F", "4c", 0.202, 0.202, 0.4963], ["F", "4c", 0.1976, 0.1976, 0.1752], ["F", "4c", 0.2028, 0.2028, 0.8326]], "relaxed_in": "r²SCAN+U (U = 2.5 eV on Fe)", "starting_structure": "a calculated one from the Alexandria database"}, "values": {"band_gap_eV": 1.28, "gap_type": "indirect", "least_direct_gap_eV": 1.33, "sizes_of_the_largest_moments_within_atomic_spheres_μB": {"Fe": 3.47, "Cu": 0.82}}, "ground_state": {"method": "r²SCAN+U", "program": "dft", "energy_above_hull_meV_per_atom": 32, "band_gap_eV": 0.3, "magnetic_order": "antiferromagnetic"}, "run_times": {"this_property": ["HSE06 single point with band energies, 2 runs (36 atoms, 32 k-points, spin-polarised): 2.4 min (bands at 5 k-points) and 2.5 min (bands at 3 k-points) on 32 vCPUs (AMD EPYC)."]}}